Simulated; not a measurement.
{"formula": "Cr2Se2ICl", "space_group": "Pmm2", "property": "relaxed structure and formation energy", "method": {"name": "r²SCAN+rVV10", "program": "dft", "known_error": "On layered crystals in our tests, it missed measured formation enthalpies by 0.08 eV per atom and volumes by 1.9% on average. Its competing phases and elements may have used any of our builds. Put on one zero, their energies agreed within 0.13 meV per atom in nine of ten, but about one magnetic run in fifty ended in another state."}, "notes": ["A learned potential took the relaxation's first steps, and DFT finished it. No distortion of lower symmetry was looked for, except any that an order of spins or orbitals brings, so the crystal may be unstable against one.", "The values with spin–orbit coupling rest on a further run, with no atom moved and the spins started along c. All the others leave it out.", "The hull is built from a list of measured and predicted phases of these elements, in the same method. Most of those were relaxed by a learned potential and then loosely by DFT, which in a few left the potential's cell as it was.", "In our tests the cohesive energies of 22 transition metals missed by 0.4 eV per atom on average, and a compound carries its elements' errors in proportion.", "A label such as Cr1 counts that element's sites, in the structure's order.", "Our list of phases has no other structure of this formula, so none was compared.", "Without a U, the gap in r²SCAN+rVV10 of a compound with moments on an open d shell can be several times too narrow.", "With spin–orbit coupling a gap in r²SCAN+rVV10 is usually too narrow, so it needn't be nearer the real one than the gap without.", "r²SCAN+rVV10 can choose the wrong magnetic order, or give one to a crystal that really has none."], "caution": "Some of these results are doubtful; see the notes after them.", "values": {"formation_energy_eV_per_atom": -0.944, "energy_above_hull_meV_per_atom": 23, "cohesive_energy_eV_per_atom": 3.55, "band_gap_eV": 0.41, "gap_is_direct": false, "least_direct_gap_eV": 0.53, "density_g_per_cm3": 4.83, "volume_Å3_per_atom": 24.34, "magnetic_order": "ferromagnetic", "kind_of_order_is_decided_in_this_method": false, "net_moment_μB_per_formula_unit": 6.0, "formation_energy_with_spin_orbit_eV_per_atom": -0.939, "band_gap_with_spin_orbit_eV": 0.28, "dimensions_of_bonding": 2, "is_polar": true, "nearest_neighbours_Å": {"Cr–Cl": 2.4, "Cr–Se": 2.51, "Cr–I": 2.69}, "neighbours": {"Cr1": "2 Cl at 2.40 Å and 4 Se (2 at 2.52 and 2 at 2.54 Å) [CrCl₂Se₄ octahedron, angles 84 to 99°]", "Cr2": "4 Se (2 at 2.51 and 2 at 2.54 Å) and 2 I at 2.69 Å [CrSe₄I₂ octahedron, angles 84 to 97°]", "Se1": "4 Cr (2 at 2.51 and 2 at 2.54 Å)", "Se2": "4 Cr (2 at 2.52 and 2 at 2.54 Å)", "I": "2 Cr at 2.69 Å (85° apart)", "Cl": "2 Cr at 2.40 Å (99° apart)"}, "shortest_distances_of_other_pairs_Å": {"Cr–Cr": 3.65}, "lowest_mixture_of_other_formulas": [{"formula": "CrSeCl", "space_group": "P3m1", "share_of_atoms": 0.5, "formation_energy_eV_per_atom": -1.184, "structure_is_from": "Alexandria"}, {"formula": "Cr2Se3", "space_group": "R-3", "share_of_atoms": 0.278, "formation_energy_eV_per_atom": -0.834, "structure_is_from": "the Materials Project"}, {"formula": "CrI3", "space_group": "P3_112", "share_of_atoms": 0.222, "formation_energy_eV_per_atom": -0.644, "structure_is_from": "the Materials Project"}], "energy_above_that_mixture_meV_per_atom": 23}, "structure": {"cell": {"a": 3.648, "b": 5.02, "c": 7.973}, "sites": [["Cr", "1a", 0, 0, 0], ["Cr", "1d", 0.5, 0.5, 0.2675], ["Se", "1b", 0, 0.5, 0.0507], ["Se", "1c", 0.5, 0, 0.2179], ["I", "1b", 0, 0.5, 0.5151], ["Cl", "1c", 0.5, 0, 0.8035]], "relaxed_in": "r²SCAN+rVV10", "before_relaxation": {"source": "a calculated one, made by putting other elements into a structure from the Materials Project or the Crystallography Open Database and relaxing it with the learned potential PET-OMat", "space_group": "Pmm2", "cell": {"a": 3.665, "b": 5.057, "c": 8.655}, "sites": [["Cr", "1a", 0, 0, 0], ["Cr", "1d", 0.5, 0.5, 0.2515], ["Se", "1b", 0, 0.5, 0.0524], ["Se", "1c", 0.5, 0, 0.1999], ["I", "1b", 0, 0.5, 0.4805], ["Cl", "1c", 0.5, 0, 0.8172]]}}, "notes_on_the_results": {"notes": ["Through its 4 Se and 2 Cl, Cr1 shares edges with 6 Cr, and corners with 2 Cr (Cr–Se–Cr 162°). Through its 4 Se and 2 I, Cr2 shares edges with 6 Cr, and corners with 2 Cr (Cr–Se–Cr 162°).", "The strongest bonds, judged by their lengths, form layers, and the shortest contact between those is I–Cl at 3.86 Å.", "The formation energy is relative to antiferromagnetic bcc Cr, trigonal Se, solid I₂ and Cl₂ molecules.", "The magnetic order is undecided, since the lowest states are too close to rank with confidence.", "The band gap runs from the top of the valence bands at Γ in the minority spin to the bottom of the conduction bands at the zone-boundary point k = (0, 0, 0.5) in the other. The least direct gap within one spin lies at a point near k = (0, 0, 0.29). Here k is in the reciprocal axes of the conventional cell.", "Spin–orbit coupling changes the gap by at most a third, and on average narrows the direct gaps by under a third of the least one, so the bands are taken not to be inverted by it."]}, "run_times": {"relaxation_and_ground_state": ["r²SCAN+rVV10 single point, 15 runs: from 10 s (6 atoms, 60 k-points, spin-polarised) to 42 s (6 atoms, 288 k-points, spin-polarised) on 4 vCPUs (Intel Xeon), summing to 6.1 min.", "r²SCAN+rVV10 single point, 5 runs (spin-polarised, light settings): from 11 s (12 atoms, 108 k-points) to 22 s (24 atoms, 20 k-points) on 16 vCPUs (Intel Xeon), summing to 83 s.", "r²SCAN+rVV10 relaxation, 7 runs (spin-polarised): from 17 s (6 atoms, 120 k-points, 2 steps) to 48 s (6 atoms, 240 k-points, 4 steps) on 16 vCPUs (Intel Xeon), summing to 3.5 min.", "r²SCAN+rVV10 single point with band energies, 2 runs (6 atoms, 280 k-points, spin-polarised): 15 s (bands at 33 k-points) and 18 s (bands at 174 k-points) on 16 vCPUs (Intel Xeon).", "r²SCAN+rVV10 single point with band energies, 2 runs (6 atoms, spin-polarised): 10 s (80 k-points, bands at 20 k-points) and 29 s (280 k-points, bands at 7 k-points) on 4 vCPUs.", "r²SCAN+rVV10+SOC single point with band energies, 2 runs (6 atoms, 80 k-points): 7 s (bands at 20 k-points) and 16 s (with a search for the band edges over many further k-points) on 16 vCPUs.", "Together these used 2.0 vCPU-hours."]}}